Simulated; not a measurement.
{"formula": "IrSe2", "space_group": "Pnma", "property": "the gap in a hybrid that is tuned to an exact condition in this crystal", "method": {"name": "an optimally tuned hybrid, starting from the crystal as relaxed in r²SCAN", "program": "Our DFT code; Quantum ESPRESSO 7.5 and the patched development version 8.0dev_s227 for the tuning; Wannier90 4.0.3", "run_in": "an optimally tuned hybrid", "in_general": "It is a PBE-based variant of Wing et al.'s hybrid (arXiv:2012.03278). Exact exchange has a share 1/ε∞ at long range. At short range it is tuned until removing an electron from a valence Wannier function costs its level's depth. Elements beyond Ni bring spin–orbit coupling. On 16 simple solids' measured cells, ours missed measured gaps by 0.13 eV on average, 0.4 at worst, allowing for omitted zero-point motion. Quantum ESPRESSO gives the energies, Wannier90 the function, pydefect the images' term and our DFT code the bands. Our own scripts find the share and the function's level and spread, and take spin–orbit coupling and off-mesh edges from a simpler hybrid."}, "notes": ["The crystal as relaxed in r²SCAN was calculated, with no atom moved, in a hybrid based on PBE whose share of exact exchange changes smoothly with the distance between electrons, from one value to another, and is half-way at 1.3 Å. That distance, set by a range parameter of 0.2 per bohr, is held fixed. Quantum ESPRESSO and Wannier90 tuned the share, and our DFT code gave the bands.", "The share at short range was tuned on a Wannier function of the topmost isolated valence bands (8.5 per formula unit). Of the functions nearest to Se, which make up 78% of the levels near the valence top, it had the highest mean level in a first trial. Its centre is 0.58 Å from Se, and its spread is 3.00 Å².", "None of the solids behind this hybrid's stated error has an element beyond Ba, so its error here may be larger."], "caution": "Some of these results are doubtful; see the notes after them.", "values": {"band_gap_by_the_optimally_tuned_hybrid_in_eV": null, "excess_of_the_least_direct_gap_over_the_band_gap_by_the_optimally_tuned_hybrid_in_eV": null, "tuned_share_of_exact_exchange_at_short_range_in_%": 20.5, "spread_of_the_Wannier_function_that_it's_tuned_on_in_Å²": 3.0}, "structure": {"cell": {"a": 21.147, "b": 3.762, "c": 5.98}, "sites": [["Ir", "4c", 0.0764, 0.25, 0.0692], ["Ir", "4c", 0.3048, 0.25, 0.057], ["Se", "4c", 0.1223, 0.25, 0.4501], ["Se", "4c", 0.2617, 0.25, 0.6814], ["Se", "4c", 0.3614, 0.25, 0.4264], ["Se", "4c", 0.491, 0.25, 0.7236]], "relaxed_in": "r²SCAN", "starting_structure": "a measured one from the Crystallography Open Database"}, "notes_on_the_results": {"notes": ["At long range the share is 5.6%, the inverse of the electronic permittivity, which by perturbation theory in r²SCAN is 17.7, the mean of the principal values 16.2, 16.9 and 20.1.", "In exact theory, taking an electron out of the highest filled level costs just that level's depth. A solid's bands are too spread out to show whether a hybrid obeys this, so it is asked of the function. In a cell of 96 atoms, with 0.07 eV added for the hole's periodic images, taking the electron out cost 0.04 eV more than the depth at a share of 18%, and 0.03 eV less than the depth at a share of 22%. A straight line through those gives the tuned share, 20.5%. An error of a tenth in the images' term would move that by 0.4 points.", "Band gap in the tuned hybrid, without spin–orbit coupling: 0.55 eV, indirect, from a point near k = (0, 0.14, 0) to the zone-boundary point k = (0, 0.5, 0.5). The least direct gap is 0.91 eV, at a point near k = (0, 0, 0.14). Here k is in the reciprocal axes of the conventional cell.", "The gap with the coupling isn't given. The coupling leaves r²SCAN with a gap of only 0.23 eV, so this calculation can't rule out that it inverts the bands, which this hybrid would misjudge."]}, "run_times": {"this_calculation": ["Our DFT code, r²SCAN DFPT permittivity and Born charges with their ground state (24 atoms, 80 k-points, further k-points of its own for the field's response): 2.9 min on 16 vCPUs (AMD EPYC).", "pydefect, image-charge correction: 2 s on 4 vCPUs (AMD EPYC).", "Our DFT code, PBE-based global hybrid single point, 2 runs (24 atoms, 42 k-points): 2.6 to 3.5 min each on 32 vCPUs (AMD EPYC).", "Our DFT code, PBE-based global hybrid single point with band energies (24 atoms, 42 k-points, bands at 7 k-points): 5.1 min on 32 vCPUs (AMD EPYC).", "Our DFT code, range-separated hybrid single point (24 atoms, 42 k-points): 2.6 min on 32 vCPUs (AMD EPYC).", "Our DFT code, r²SCAN+SOC single point with band energies (24 atoms, 30 k-points, with a search for the band edges over many further k-points): 44 s on 16 vCPUs (AMD EPYC)."]}}